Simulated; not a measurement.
{"material": "TiRe on 4H-SiC(000-1)", "family": "contacts to silicon carbide", "design": {"semiconductor": "4H-SiC", "face": "(000-1)", "contact": "TiRe"}, "name": "TiRe on 4H-SiC(000-1)", "semiconductor": "4H-SiC", "semiconductor_face": "(000-1)", "contact": "TiRe", "contact_structure": "relaxed from COD 1523516", "contact_space_group": "Pm-3m", "spin": "none, so any magnetic order is left out", "terminating_element": null, "segregated_element": null, "method": "Periodic cells of alternating semiconductor and contact, each with two interfaces and its own orientation of the contact, which takes the strain. The learned potential PET-MAD chose each cell's endings and arrangement. Our DFT code then relaxed all but the semiconductor's middle in r²SCAN (PAW, 480 eV). A barrier joins r²SCAN's Fermi level to the bulk's HSE06 band edges through the electrostatic potential in that middle, with spin–orbit coupling in the valence edge. It is the named face's, and the interface energy is the mean of that face's and the opposite one's. The interface energy is against the bulk semiconductor and the strained contact, whose strain energy is the learned potential's, at the chemical potentials given, which are in the middle of any range that is left free, and against the pure element for any added atoms. That with no reservoir has each cell at the potentials that favour it least, of those that the two crystals allow. A relaxation has settled once its forces are under 0.12 eV/Å and the next step promises under 0.03 eV, or once they are under 0.35 eV/Å and two steps have gained under 0.03 eV.", "check_against_measurements": {"summary": "This method failed its comparison with measurements on such contacts. Against 8 published barriers of cleanly laid or reacted contacts on bare 6H-SiC, it was 0.39 eV off (root mean square), and 0.18 eV too high on average. Seven more, on oxygen-covered 3C-SiC, were 0.71 eV too low. Over all 15, the difference between two contacts was 0.51 eV off, which is worse than the 0.41 eV of predicting none, and had the right sign in only 12 of 23 pairs that differ by 0.2 eV or more. Most compounds, and interface energies, are unchecked. The calculated gaps are 0.11 to 0.14 eV under the measured ones in Hara's thesis (Kyoto University). So these values are this method's, and aren't known to be a real contact's.", "properties": {}}, "notes": ["with one cell, the barrier is that of the arrangement found, and another search could give a different one", "on this polar face the barrier is rough, as the potential's slope in the semiconductor's middle is followed in a straight line to the face", "every interface is clean and at 0 K; the search lets the outer 3 to 4 Å of each crystal mix, which for a reactive metal can take up most or all of the contact, as that may be only 11 Å thick", "the search is short and can miss the lowest arrangement, and the barriers have no image lowering or band bending", "the k-mesh is shifted to leave out the zone's centre, so states at a band's very edge aren't sampled; a negative barrier means that the Fermi level lies in the band, and its size is rough", "VASP supplied the band edges' small steps from the k-mesh to the true extrema, and the spin–orbit shift", "the search could add or remove outer atoms, so the element that meets the contact needn't be the one that usually ends this face"], "electron_barrier_eV": 1.22, "hole_barrier_eV": 1.91, "hse06_band_gap_eV": 3.14, "interface_energy_J_per_m2": 2.1, "interface_energy_with_no_reservoir_J_per_m2": 2.46, "values_are": "means over the cells", "cells_without_a_result": 0, "barrier_standard_error_eV": 0.27, "barrier_standard_error_is": "from the 0.27 eV by which such a contact's cells usually scatter", "chemical_potentials_against_the_elements_eV": {"Si": -0.36, "C": -0.36, "Ti": -0.44, "Re": -0.44}, "cells": [{"contact_face": "(111)", "contact_strains_percent": [5.1, 5.1], "area_angstrom2": 73.7, "formula": "C68Re28Si70Ti34", "electron_barrier_eV": 1.22, "hole_barrier_eV": 1.91, "interface_energy_J_per_m2": 2.1, "rough_electron_barrier_at_the_opposite_face_eV": 1.04, "depth_of_the_deepest_atom_whose_bonding_differs_from_the_bulks_angstrom": 5.1, "k_mesh": [4, 4, 1], "largest_force_eV_per_angstrom": 0.18, "relaxation_settled": true, "thickest_mixed_layer_angstrom": 1.0, "contact_atoms": 62, "contact_atoms_over_3.6_angstrom_from_the_semiconductors": 35, "structure_from_the_learned_potential": {"lattice_angstrom": [[9.227, 0.0, 0.0], [4.614, 7.991, 0.0], [-5.292, -3.559, 33.27]], "species": ["Re", "Re", "Re", "Re", "Ti", "Ti", "Ti", "Ti", "Re", "Re", "Re", "Re", "Ti", "Ti", "Ti", "C", "Ti", "C", "C", "C", "C", "Ti", "Ti", "Si", "C", "Si", "C", "Si", "Si", "C", "Si", "C", "Si", "C", "C", "C", "C", "C", "Si", "Si", "Si", "Si", "Si", "Si", "Si", "Si", "Si", "Si", "Si", "Si", "C", "C", "C", "C", "C", "C", "C", "C", "C", "Si", "Si", "Si", "Si", "Si", "Si", "Si", "Si", "Si", "C", "C", "C", "C", "C", "C", "C", "C", "C", "Si", "Si", "Si", "Si", "Si", "Si", "Si", "Si", "Si", "C", "C", "C", "C", "C", "C", "C", "C", "C", "Si", "Si", "Si", "Si", "Si", "Si", "Si", "Si", "Si", "C", "C", "C", "C", "C", "C", "C", "C", "C", "Si", "Si", "Si", "Si", "Si", "Si", "Si", "Si", "Si", "C", "C", "C", "C", "C", "C", "C", "C", "C", "Si", "Si", "Si", "Si", "Si", "Si", "Si", "Si", "Si", "C", "C", "C", "C", "C", "C", "C", "C", "C", "Si", "Si", "Si", "Si", "Si", "Si", "Si", "Ti", "Ti", "Ti", "Ti", "Re", "Re", "Re", "Re", "Ti", "Ti", "Ti", "Ti", "Re", "Re", "Re", "Re", "Ti", "Ti", "Ti", "Ti", "Re", "Re", "Re", "Re", "Ti", "Ti", "Ti", "Ti", "Re", "Re", "Re", "Re", "Ti", "Ti", "Ti", "Ti", "Re", "Re", "Re", "Re", "Ti", "Ti", "Ti", "Ti"], "cartesian_positions_angstrom": [[6.034, 1.342, -13.188], [3.755, 5.345, -13.155], [8.459, 5.358, -13.109], [1.458, 1.325, -13.074], [6.083, 4.05, -12.471], [12.978, 8.049, -12.245], [10.66, 3.957, -12.298], [8.377, 7.994, -12.206], [3.608, 2.774, -11.484], [10.742, 6.682, -11.489], [6.257, 6.509, -11.311], [8.249, 2.67, -11.413], [5.819, 1.748, -10.7], [4.026, 5.424, -10.621], [1.377, 1.273, -10.501], [6.66, 4.013, -10.472], [8.493, 5.203, -10.528], [3.656, 1.319, -10.065], [9.578, 3.282, -9.952], [4.824, 7.388, -10.055], [11.175, 6.165, -9.659], [11.352, 4.072, -9.447], [12.223, 8.079, -9.542], [6.193, 3.76, -8.706], [6.146, 1.795, -8.591], [4.426, 1.023, -8.312], [4.482, 4.679, -8.589], [9.234, 3.557, -7.982], [4.655, 6.562, -8.203], [7.628, 4.483, -7.493], [10.776, 6.319, -7.859], [9.197, 7.242, -7.433], [7.67, 6.324, -8.113], [9.139, 1.877, -7.195], [10.845, 4.511, -7.258], [3.16, 1.955, -7.225], [12.278, 7.302, -7.281], [6.177, 7.222, -7.332], [3.515, 3.846, -7.26], [7.31, 1.263, -7.262], [1.53, 1.074, -7.898], [6.241, 1.738, -5.277], [7.642, 4.459, -5.487], [9.208, 7.148, -5.457], [9.264, 1.812, -5.309], [10.731, 4.459, -5.343], [12.332, 7.117, -5.363], [3.102, 1.773, -5.342], [4.533, 4.39, -5.278], [6.152, 7.11, -5.425], [7.771, 0.864, -4.644], [9.184, 3.593, -4.75], [10.759, 6.248, -4.775], [1.56, 0.882, -4.739], [3.0, 3.525, -4.647], [4.619, 6.196, -4.765], [4.645, 0.893, -4.742], [6.144, 3.548, -4.772], [7.688, 6.221, -4.8], [7.69, 0.888, -2.832], [9.227, 3.552, -2.832], [10.765, 6.215, -2.832], [1.538, 0.888, -2.832], [3.076, 3.552, -2.832], [4.614, 6.215, -2.832], [4.614, 0.888, -2.832], [6.152, 3.552, -2.832], [7.69, 6.215, -2.832], [0.0, 0.0, -2.209], [1.538, 2.664, -2.209], [3.076, 5.327, -2.209], [3.076, 0.0, -2.209], [4.614, 2.664, -2.209], [6.152, 5.327, -2.209], [6.152, 0.0, -2.209], [7.69, 2.664, -2.209], [9.227, 5.327, -2.209], [0.0, 0.0, -0.315], [1.538, 2.664, -0.315], [3.076, 5.327, -0.315], [3.076, 0.0, -0.315], [4.614, 2.664, -0.315], [6.152, 5.327, -0.315], [6.152, 0.0, -0.315], [7.69, 2.664, -0.315], [9.227, 5.327, -0.315], [7.69, 0.888, 0.315], [9.227, 3.552, 0.315], [10.765, 6.215, 0.315], [1.538, 0.888, 0.315], [3.076, 3.552, 0.315], [4.614, 6.215, 0.315], [4.614, 0.888, 0.315], [6.152, 3.552, 0.315], [7.69, 6.215, 0.315], [7.69, 0.888, 2.203], [9.227, 3.552, 2.203], [10.765, 6.215, 2.203], [1.538, 0.888, 2.203], [3.076, 3.552, 2.203], [4.614, 6.215, 2.203], [4.614, 0.888, 2.203], [6.152, 3.552, 2.203], [7.69, 6.215, 2.203], [6.152, 1.776, 2.826], [7.69, 4.44, 2.826], [9.227, 7.103, 2.826], [9.227, 1.776, 2.826], [10.765, 4.44, 2.826], [12.303, 7.103, 2.826], [3.076, 1.776, 2.826], [4.614, 4.44, 2.826], [6.152, 7.103, 2.826], [6.166, 1.784, 4.73], [7.686, 4.437, 4.736], [9.204, 7.099, 4.707], [9.225, 1.778, 4.721], [10.75, 4.421, 4.707], [12.31, 7.106, 4.72], [3.084, 1.779, 4.723], [4.628, 4.448, 4.73], [6.154, 7.1, 4.721], [7.695, 0.887, 5.369], [9.209, 3.549, 5.39], [10.747, 6.205, 5.289], [1.535, 0.886, 5.316], [3.078, 3.58, 5.337], [4.618, 6.22, 5.368], [4.641, 0.874, 5.338], [6.165, 3.559, 5.405], [7.678, 6.199, 5.391], [10.687, 6.169, 7.119], [1.513, 0.872, 7.19], [3.068, 3.601, 7.213], [4.655, 0.853, 7.215], [4.625, 6.266, 7.271], [7.741, 0.87, 7.272], [9.197, 3.532, 7.311], [7.66, 6.196, 7.312], [6.158, 3.555, 7.333], [1.551, 2.666, 7.738], [3.086, 0.007, 7.739], [4.599, 2.653, 7.749], [12.262, 5.416, 7.882], [10.824, 7.909, 7.885], [9.212, 5.315, 7.917], [0.031, 0.016, 7.933], [7.674, 2.613, 7.993], [6.102, 5.338, 7.994], [11.791, 6.802, 9.222], [3.082, 0.382, 9.544], [1.873, 2.48, 9.544], [4.287, 2.475, 9.557], [9.662, 5.572, 9.831], [7.678, 2.12, 9.917], [5.68, 5.593, 9.917], [0.596, 0.346, 10.433], [5.501, 0.365, 10.602], [3.071, 4.576, 10.606], [7.696, 4.44, 10.847], [7.707, 6.957, 11.412], [9.876, 3.193, 11.413], [5.522, 3.185, 11.425], [12.413, 7.162, 11.445], [3.082, 1.774, 12.25], [10.04, 5.79, 12.458], [7.72, 1.78, 12.468], [5.406, 5.788, 12.467], [0.812, 0.464, 13.077], [5.405, 0.456, 13.109], [3.103, 4.441, 13.114], [7.717, 4.448, 13.264], [12.343, 7.119, 14.142], [10.033, 3.109, 14.087], [7.714, 7.124, 14.082], [5.395, 3.108, 14.084], [5.409, 5.774, 14.942], [3.1, 1.784, 14.815], [10.026, 5.779, 14.941], [7.714, 1.785, 14.945], [5.397, 0.45, 15.782], [7.721, 4.447, 15.839], [0.81, 0.46, 15.757], [3.094, 4.436, 15.794], [12.32, 7.109, 16.644], [10.035, 3.11, 16.667], [7.716, 7.116, 16.646], [5.402, 3.106, 16.638], [3.107, 1.786, 17.499], [5.404, 5.77, 17.512], [7.717, 1.786, 17.523], [10.013, 5.768, 17.545], [5.388, 0.438, 18.384], [7.733, 4.44, 18.433], [0.797, 0.459, 18.297], [3.089, 4.439, 18.425], [10.045, 3.121, 19.268], [12.306, 7.102, 19.176], [5.407, 3.113, 19.174], [7.695, 7.106, 19.231]]}, "structure_relaxed_in_r2scan": {"lattice_angstrom": [[9.227, 0.0, 0.0], [4.614, 7.991, 0.0], [-5.38, -3.557, 33.254]], "species": ["Re", "Re", "Re", "Re", "Ti", "Ti", "Ti", "Ti", "Re", "Re", "Re", "Re", "Ti", "Ti", "Ti", "C", "Ti", "C", "C", "C", "C", "Ti", "Ti", "Si", "C", "Si", "C", "Si", "Si", "C", "Si", "C", "Si", "C", "C", "C", "C", "C", "Si", "Si", "Si", "Si", "Si", "Si", "Si", "Si", "Si", "Si", "Si", "Si", "C", "C", "C", "C", "C", "C", "C", "C", "C", "Si", "Si", "Si", "Si", "Si", "Si", "Si", "Si", "Si", "C", "C", "C", "C", "C", "C", "C", "C", "C", "Si", "Si", "Si", "Si", "Si", "Si", "Si", "Si", "Si", "C", "C", "C", "C", "C", "C", "C", "C", "C", "Si", "Si", "Si", "Si", "Si", "Si", "Si", "Si", "Si", "C", "C", "C", "C", "C", "C", "C", "C", "C", "Si", "Si", "Si", "Si", "Si", "Si", "Si", "Si", "Si", "C", "C", "C", "C", "C", "C", "C", "C", "C", "Si", "Si", "Si", "Si", "Si", "Si", "Si", "Si", "Si", "C", "C", "C", "C", "C", "C", "C", "C", "C", "Si", "Si", "Si", "Si", "Si", "Si", "Si", "Ti", "Ti", "Ti", "Ti", "Re", "Re", "Re", "Re", "Ti", "Ti", "Ti", "Ti", "Re", "Re", "Re", "Re", "Ti", "Ti", "Ti", "Ti", "Re", "Re", "Re", "Re", "Ti", "Ti", "Ti", "Ti", "Re", "Re", "Re", "Re", "Ti", "Ti", "Ti", "Ti", "Re", "Re", "Re", "Re", "Ti", "Ti", "Ti", "Ti"], "cartesian_positions_angstrom": [[6.05, 1.324, -13.188], [3.783, 5.301, -13.162], [8.455, 5.305, -13.119], [1.484, 1.287, -13.068], [6.081, 4.015, -12.475], [12.972, 7.979, -12.249], [10.667, 3.928, -12.291], [8.38, 7.932, -12.242], [3.592, 2.685, -11.475], [10.721, 6.68, -11.506], [6.27, 6.467, -11.272], [8.238, 2.652, -11.401], [5.801, 1.674, -10.721], [4.0, 5.41, -10.63], [1.349, 1.252, -10.502], [6.654, 4.029, -10.476], [8.542, 5.222, -10.535], [3.616, 1.31, -10.041], [9.584, 3.286, -10.03], [4.818, 7.371, -10.07], [11.126, 6.171, -9.659], [11.329, 4.112, -9.427], [12.194, 8.056, -9.572], [6.187, 3.741, -8.717], [6.148, 1.782, -8.591], [4.43, 1.008, -8.294], [4.481, 4.681, -8.592], [9.227, 3.572, -7.979], [4.646, 6.557, -8.214], [7.615, 4.478, -7.485], [10.768, 6.332, -7.864], [9.191, 7.235, -7.418], [7.65, 6.32, -8.115], [9.135, 1.886, -7.203], [10.845, 4.523, -7.242], [3.165, 1.958, -7.225], [12.275, 7.307, -7.278], [6.161, 7.218, -7.334], [3.509, 3.84, -7.276], [7.326, 1.256, -7.275], [1.52, 1.073, -7.932], [6.239, 1.744, -5.277], [7.642, 4.454, -5.482], [9.206, 7.148, -5.452], [9.262, 1.814, -5.317], [10.735, 4.462, -5.335], [12.333, 7.119, -5.362], [3.103, 1.778, -5.342], [4.537, 4.391, -5.28], [6.149, 7.109, -5.429], [7.77, 0.865, -4.639], [9.19, 3.591, -4.741], [10.759, 6.249, -4.766], [1.559, 0.884, -4.739], [3.001, 3.527, -4.639], [4.619, 6.202, -4.757], [4.64, 0.892, -4.732], [6.144, 3.55, -4.757], [7.686, 6.223, -4.791], [7.69, 0.888, -2.832], [9.227, 3.552, -2.832], [10.765, 6.215, -2.832], [1.538, 0.888, -2.832], [3.076, 3.552, -2.832], [4.614, 6.215, -2.832], [4.614, 0.888, -2.832], [6.152, 3.552, -2.832], [7.69, 6.215, -2.832], [0.0, 0.0, -2.209], [1.538, 2.664, -2.209], [3.076, 5.327, -2.209], [3.076, 0.0, -2.209], [4.614, 2.664, -2.209], [6.152, 5.327, -2.209], [6.152, 0.0, -2.209], [7.69, 2.664, -2.209], [9.227, 5.327, -2.209], [0.0, 0.0, -0.315], [1.538, 2.664, -0.315], [3.076, 5.327, -0.315], [3.076, 0.0, -0.315], [4.614, 2.664, -0.315], [6.152, 5.327, -0.315], [6.152, 0.0, -0.315], [7.69, 2.664, -0.315], [9.227, 5.327, -0.315], [7.69, 0.888, 0.315], [9.227, 3.552, 0.315], [10.765, 6.215, 0.315], [1.538, 0.888, 0.315], [3.076, 3.552, 0.315], [4.614, 6.215, 0.315], [4.614, 0.888, 0.315], [6.152, 3.552, 0.315], [7.69, 6.215, 0.315], [7.69, 0.888, 2.203], [9.227, 3.552, 2.203], [10.765, 6.215, 2.203], [1.538, 0.888, 2.203], [3.076, 3.552, 2.203], [4.614, 6.215, 2.203], [4.614, 0.888, 2.203], [6.152, 3.552, 2.203], [7.69, 6.215, 2.203], [6.152, 1.776, 2.826], [7.69, 4.44, 2.826], [9.227, 7.103, 2.826], [9.227, 1.776, 2.826], [10.765, 4.44, 2.826], [12.303, 7.103, 2.826], [3.076, 1.776, 2.826], [4.614, 4.44, 2.826], [6.152, 7.103, 2.826], [6.153, 1.788, 4.719], [7.69, 4.44, 4.736], [9.217, 7.096, 4.718], [9.226, 1.788, 4.718], [10.754, 4.434, 4.718], [12.304, 7.103, 4.715], [3.075, 1.776, 4.736], [4.625, 4.434, 4.719], [6.162, 7.096, 4.718], [7.69, 0.897, 5.328], [9.215, 3.559, 5.392], [10.757, 6.211, 5.328], [1.516, 0.875, 5.336], [3.076, 3.576, 5.335], [4.622, 6.21, 5.329], [4.635, 0.876, 5.334], [6.166, 3.559, 5.392], [7.69, 6.2, 5.392], [10.737, 6.198, 7.194], [1.498, 0.865, 7.22], [3.076, 3.598, 7.22], [4.654, 0.865, 7.219], [4.642, 6.2, 7.196], [7.691, 0.92, 7.196], [9.221, 3.556, 7.325], [7.69, 6.206, 7.324], [6.16, 3.556, 7.325], [1.55, 2.657, 7.746], [3.076, 0.012, 7.744], [4.603, 2.657, 7.744], [12.304, 5.41, 7.894], [10.838, 7.949, 7.894], [9.263, 5.348, 7.966], [-0.073, -0.043, 7.895], [7.69, 2.622, 7.967], [6.117, 5.348, 7.968], [12.3, 7.1, 9.071], [3.081, 0.397, 9.555], [1.886, 2.467, 9.557], [4.274, 2.463, 9.555], [9.609, 5.557, 9.907], [7.694, 2.226, 9.909], [5.78, 5.549, 9.911], [0.636, 0.365, 10.572], [5.529, 0.365, 10.574], [3.087, 4.599, 10.577], [7.7, 4.44, 11.059], [7.699, 6.958, 11.39], [9.879, 3.183, 11.396], [5.516, 3.182, 11.384], [12.318, 7.103, 11.409], [3.076, 1.775, 12.318], [10.036, 5.786, 12.475], [7.698, 1.746, 12.471], [5.367, 5.789, 12.473], [0.754, 0.431, 13.1], [5.407, 0.434, 13.106], [3.081, 4.454, 13.11], [7.695, 4.435, 13.356], [12.313, 7.101, 14.127], [10.023, 3.097, 14.095], [7.701, 7.131, 14.086], [5.364, 3.096, 14.082], [5.368, 5.77, 14.956], [3.072, 1.773, 14.854], [10.002, 5.767, 14.974], [7.684, 1.758, 14.955], [5.358, 0.448, 15.776], [7.679, 4.429, 15.87], [0.775, 0.443, 15.76], [3.066, 4.408, 15.785], [12.274, 7.08, 16.638], [9.988, 3.089, 16.664], [7.678, 7.084, 16.643], [5.344, 3.081, 16.64], [3.053, 1.746, 17.498], [5.354, 5.727, 17.519], [7.639, 1.775, 17.522], [9.955, 5.742, 17.549], [5.338, 0.405, 18.365], [7.668, 4.419, 18.422], [0.735, 0.434, 18.283], [3.016, 4.408, 18.396], [9.958, 3.083, 19.263], [12.241, 7.078, 19.156], [5.322, 3.069, 19.168], [7.644, 7.064, 19.219]]}}], "notes_on_the_results": {"notes": ["the search could add or remove atoms at the chemical potentials given, as if from a reservoir, and the interface energy includes what that gained; had the two crystals been their only source, with pure elements left over, the same cells would give 2.46 J/m², or less if those elements reacted in turn"]}, "run_times": ["structure search with the learned potential PET-MAD (200 atoms): 1,137 s on 16 vCPUs (AMD EPYC).", "r²SCAN relaxation in our DFT code (200 atoms): 293 s on 16 vCPUs (AMD EPYC).", "r²SCAN single point in our DFT code (200 atoms): 816 s on 16 vCPUs (AMD EPYC)."]}